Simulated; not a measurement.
{"formula": "LaCuHf2N4", "space_group": "Cmcm", "property": "point defect", "of": {"defect": "Cu vacancy"}, "method": {"name": "r²SCAN supercell at one k-point, searched from several starting structures in PBEsol, corrected for its size, and set against HSE06's band edges", "program": "VASP 6.6.1, with our DFT code for the band edges and the permittivity, and pydefect 0.10.1 for the correction"}, "caution": "Some of these results are doubtful; see the notes after them.", "structure": {"cell": {"a": 3.302, "b": 10.955, "c": 11.208}, "sites": [["La", "4c", 0, 0.1028, 0.25], ["Cu", "4c", 0, 0.8375, 0.25], ["Hf", "8f", 0, 0.3657, 0.0556], ["N", "4a", 0, 0, 0], ["N", "4c", 0, 0.4417, 0.25], ["N", "8f", 0, 0.2634, 0.6051]], "relaxed_in": "r²SCAN", "starting_structure": "a calculated one from the Alexandria database"}, "values": {"host_band_gap_eV": 1.01, "stable_charges": [0, -1], "transition_levels": [{"charges": "0/-1", "above_valence_band_eV": 0.0, "below_conduction_band_eV": 1.0, "kind": "shallow acceptor"}], "formation_energy_with_fermi_level_at_valence_band_top_eV": {"0": 0.74, "-1": 0.74}, "formation_energy_with_fermi_level_in_mid_gap_eV": 0.24, "growth_for_these_energies": {"chemical_potentials_from_elements_at_0_K_eV": {"Cu": 0.0}, "in_equilibrium_with": ["the phases into which the crystal would decompose, in its place", "elemental Cu", "solid LaN₂ from OQMD", "solid LaN from our own calculations"]}}, "ground_state": {"method": "r²SCAN", "program": "our DFT code", "energy_above_hull_meV_per_atom": 38, "magnetic_order": "none"}, "notes_on_the_results": {"notes": ["Charges from +1 to −1 were calculated, in a supercell of 80 atoms whose images lie 9.9 Å apart. There, at one mean-value k-point, away from Γ, VASP relaxed seven defect structures with PBEsol, and then, with r²SCAN, the best at each charge that the defect held. A relaxation stops, often at its first step in the second functional, once it is predicted to gain under 4 meV more in the first or 8 meV in the second, and that gain is counted. One that runs out of steps may have up to 50 meV left. The size correction (after Kumagai and Oba) uses a static permittivity of 37 to 90 by axis, from our DFT code's perturbation theory with r²SCAN. That functional gives this crystal a direct gap of only 0.50 eV, so the permittivity is a rough one, from a coarse k-mesh that avoids the points of high symmetry.", "Aligned by the mean electrostatic potential, HSE06's valence-band top lies 0.56 eV below r²SCAN's, and its conduction-band bottom level with r²SCAN's, whose gap is 0.45 eV with the supercell's settings. These values leave out spin–orbit coupling, which hardly changes the ground state's gap. Unless it is said below, a deep level stays put while those edges move, so its depth changes by that edge's shift.", "The level (0/−1) is shallow: no deeper state of its hole was found by a search that began in PBEsol, and a hydrogen-like model with a calculated band mass of 0.65 free-electron masses binds it by under 0.01 eV.", "At a charge of −1, its 4 nearest N (at first 1.96 to 2.01 Å away) move by under 0.05 Å on average.", "By these energies the crystal can't form from N₂ at 1000 K and 1 bar (−1.03 eV for N), so, of the growths that its competing phases allow, the one that needs the least of that gas is taken, whether or not it is the best. These energies put the crystal 38 meV per atom above its competing phases of other formulas, so it is taken as level with them, which narrows the chemical potentials' range or fixes them.", "With the Fermi level at the valence-band top, the formation energy is 2.49 eV at a charge of +1. By these runs that charge is never stable, and in a larger cell the defect may not keep it.", "With the Fermi level less than 0.27 eV below the conduction-band bottom its energy is below zero, so it would form until it had pushed the Fermi level back.", "The remaining notes are on the crystal's structure and ground state.", "In r²SCAN, a gap as narrow as this crystal's is often half the real one, or less."], "on_the_method": {"known_error": "This sort of defect wasn't checked systematically, but donors' levels deeper than 0.1 eV were 0.4 eV from measured ones on average, and anion vacancies' 0.6 eV; formation energies were 0.5 eV off for Schottky and Frenkel pairs, nearly all in halides, and a like calculation of neutral oxygen vacancies was 0.8 eV off."}}, "run_times": {"this_property": ["Our DFT code, r²SCAN single point (16 atoms, 48 k-points): 12 s on 4 vCPUs (AMD EPYC).", "Our DFT code, HSE06 single point with band energies (16 atoms, 96 k-points, bands at 2 k-points): 3.9 min on 16 vCPUs (AMD EPYC).", "Our DFT code, r²SCAN single point with band energies (16 atoms, 96 k-points, bands at 4 k-points): 17 s on 4 vCPUs (AMD EPYC).", "Our DFT code, r²SCAN DFPT permittivity and Born charges with their ground state (16 atoms, 40 k-points): 3.6 min on 16 vCPUs (AMD EPYC).", "Our DFT code, r²SCAN DFPT Γ-point phonons with their ground state (16 atoms, 40 k-points): 23 min on 16 vCPUs (AMD EPYC).", "pydefect, finite-size charge corrections, 8 runs: 2 to 4 s each on 4 vCPUs (Intel Xeon), summing to 20 s.", "Its runs, timed or not, include those on the perfect crystal, and any on an element, but not those behind its hull of competing phases."]}}